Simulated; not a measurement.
{"formula": "Ca2Au2BiSb", "space_group": "Pm", "property": "relaxed structure and formation energy", "method": {"name": "r²SCAN+rVV10", "program": "dft"}, "notes": ["A learned potential took the relaxation's first steps, and DFT finished it. No distortion of lower symmetry was looked for, except any that an order of spins or orbitals brings, so the crystal may be unstable against one.", "The hull is built from a list of measured and predicted phases of these elements, in the same method. Most of those were relaxed by a learned potential and then loosely by DFT, which in a few left the potential's cell as it was.", "In our tests the cohesive energies of 22 transition metals missed by 0.4 eV per atom on average, and a compound carries its elements' errors in proportion.", "A label such as Ca1 counts that element's sites, in the structure's order.", "Our list of phases has no other structure of this formula, so none was compared."], "caution": "Some of these results are doubtful; see the notes after them.", "values": {"formation_energy_eV_per_atom": -0.843, "energy_above_hull_meV_per_atom": 9, "cohesive_energy_eV_per_atom": 3.74, "band_gap_eV": 0.0, "states_at_fermi_level_per_eV_per_atom": 0.04, "unenhanced_sommerfeld_coefficient_mJ_per_K2_per_mol_of_atoms": 0.08, "density_g_per_cm3": 8.51, "volume_Å3_per_atom": 26.18, "magnetic_order": "none", "formation_energy_with_spin_orbit_eV_per_atom": -0.84, "band_gap_with_spin_orbit_eV": 0.0, "states_at_fermi_level_with_spin_orbit_per_eV_per_atom": 0.06, "dimensions_of_bonding": 3, "is_polar": true, "nearest_neighbours_Å": {"Au–Sb": 2.88, "Ca–Au": 2.89, "Au–Bi": 2.94}, "neighbours": {"Ca1 and Ca5": "4 Au at 2.92 to 3.01 Å, 3 Sb at 3.36 to 3.41 Å and 3 Bi at 3.38 to 3.45 Å", "Ca2 and Ca6": "4 Au at 2.90 to 2.98 Å, 2 Bi at 3.37 to 3.41 Å and 4 Sb at 3.37 to 3.43 Å", "Ca3": "4 Au (2 at 2.89 and 2 at 2.91 Å), 5 Sb at 3.39 Å and 1 Bi at 3.40 Å", "Ca4": "4 Au (3 at 2.94 and 1 at 2.96 Å), 2 Sb at 3.39 Å and 4 Bi (1 at 3.40 and 3 at 3.42 Å)", "Ca7": "4 Au (1 at 2.96 and 3 at 2.97 Å), 1 Sb at 3.39 Å and 5 Bi (4 at 3.40 and 1 at 3.45 Å)", "Ca8": "4 Au (1 at 2.95, 1 at 2.97 and 2 at 2.98 Å), 4 Bi (2 at 3.38 and 2 at 3.41 Å) and 2 Sb at 3.38 and 3.44 Å", "Au1, Au6 and Au7": "2 Sb at 2.89 to 2.92 Å, 4 Ca at 2.91 to 2.98 Å and 2 Bi at 2.98 to 2.99 Å", "Au2, Au3 and Au5": "4 Ca at 2.89 to 2.95 Å, 3 Sb at 2.90 to 2.93 Å and 1 Bi at 3.00 to 3.02 Å", "Au4": "4 Bi (1 at 2.94, 2 at 2.95 and 1 at 2.96 Å) and 4 Ca (1 at 2.96 and 3 at 2.97 Å)", "Au8": "1 Sb at 2.88 Å, 4 Ca (2 at 2.94, 1 at 2.95 and 1 at 3.01 Å) and 3 Bi (2 at 2.96 and 1 at 2.98 Å)", "Bi1, Bi2, Bi3 and Bi4": "4 Au at 2.94 to 3.02 Å and 6 Ca at 3.37 to 3.45 Å", "Sb1, Sb2, Sb3 and Sb4": "4 Au at 2.88 to 2.93 Å and 6 Ca at 3.36 to 3.44 Å"}, "lowest_mixture_of_other_formulas": [{"formula": "CaAuBi", "space_group": "F-43m", "share_of_atoms": 0.5, "formation_energy_eV_per_atom": -0.794, "structure_is_from": "the Materials Project"}, {"formula": "CaAuSb", "space_group": "P6_3mc", "share_of_atoms": 0.5, "formation_energy_eV_per_atom": -0.91, "structure_is_from": "OQMD"}], "energy_above_that_mixture_meV_per_atom": 9}, "structure": {"cell": {"a": 11.772, "b": 4.808, "c": 11.771, "beta": 109.46}, "sites": [["Ca", "1a", 0, 0, 0], ["Ca", "1a", 0.246, 0, 0.7422], ["Ca", "1a", 0.4958, 0, 0.4959], ["Ca", "1a", 0.7433, 0, 0.2464], ["Ca", "1b", 0.1206, 0.5, 0.3707], ["Ca", "1b", 0.374, 0.5, 0.1207], ["Ca", "1b", 0.6184, 0.5, 0.8683], ["Ca", "1b", 0.8723, 0.5, 0.6249], ["Au", "1a", 0.0025, 0, 0.7531], ["Au", "1a", 0.2491, 0, 0.4932], ["Au", "1a", 0.4952, 0, 0.2503], ["Au", "1a", 0.7465, 0, 0.9959], ["Au", "1b", 0.1283, 0.5, 0.1226], ["Au", "1b", 0.365, 0.5, 0.8648], ["Au", "1b", 0.6169, 0.5, 0.616], ["Au", "1b", 0.8653, 0.5, 0.3724], ["Bi", "1a", 0.4947, 0, 0.9946], ["Bi", "1a", 0.7465, 0, 0.7459], ["Bi", "1a", 0.9955, 0, 0.4968], ["Bi", "1b", 0.8718, 0.5, 0.1217], ["Sb", "1a", 0.2475, 0, 0.2462], ["Sb", "1b", 0.1224, 0.5, 0.8724], ["Sb", "1b", 0.37, 0.5, 0.6186], ["Sb", "1b", 0.6199, 0.5, 0.3711]], "relaxed_in": "r²SCAN+rVV10", "before_relaxation": {"source": "a calculated one from the Open Quantum Materials Database", "space_group": "Pm", "cell": {"a": 11.929, "b": 4.872, "c": 11.929, "beta": 109.44}, "sites": [["Ca", "1a", 0, 0, 0], ["Ca", "1a", 0.2463, 0, 0.7456], ["Ca", "1a", 0.4955, 0, 0.497], ["Ca", "1a", 0.7434, 0, 0.2486], ["Ca", "1b", 0.123, 0.5, 0.3728], ["Ca", "1b", 0.3727, 0.5, 0.1235], ["Ca", "1b", 0.6183, 0.5, 0.8698], ["Ca", "1b", 0.8713, 0.5, 0.6249], ["Au", "1a", 0.0012, 0, 0.7525], ["Au", "1a", 0.2502, 0, 0.4974], ["Au", "1a", 0.495, 0, 0.2517], ["Au", "1a", 0.7469, 0, 0.9979], ["Au", "1b", 0.126, 0.5, 0.1231], ["Au", "1b", 0.3656, 0.5, 0.8686], ["Au", "1b", 0.6164, 0.5, 0.6172], ["Au", "1b", 0.8671, 0.5, 0.3732], ["Bi", "1a", 0.4952, 0, 0.9973], ["Bi", "1a", 0.7461, 0, 0.7471], ["Bi", "1a", 0.9965, 0, 0.498], ["Bi", "1b", 0.8719, 0.5, 0.1231], ["Sb", "1a", 0.2472, 0, 0.2481], ["Sb", "1b", 0.122, 0.5, 0.8733], ["Sb", "1b", 0.3706, 0.5, 0.6216], ["Sb", "1b", 0.6202, 0.5, 0.3727]]}}, "notes_on_the_results": {"notes": ["The values with spin–orbit coupling rest on a further run, with no atom moved. All the others leave it out. The coupling's change in the states at the Fermi level is only rough, above all near a band's edge, since its tetrahedra aren't corrected for the bands' curvature. The states vary steeply with energy near the Fermi level, so their average can be far from the density at that level itself.", "The states at the Fermi level are averaged over about 0.1 eV. Its bands overlap so little that this average may be what gives it most of them, so they and the Sommerfeld coefficient are only rough.", "The formation energy is relative to fcc Ca, fcc Au, rhombohedral Bi and rhombohedral Sb.", "The relaxed crystal is itself among the listed phases, one from OQMD.", "No lower state came from starting with parallel spins.", "It has no gap, as the valence and conduction bands overlap, by at least 0.16 eV.", "With spin–orbit coupling it has no gap, as the valence and conduction bands overlap by at least 0.27 eV. Without it there is none, as they overlap by at least 0.16 eV. The two overlaps come from different k-points, so a change in them needn't all be the coupling's.", "Its bands, in r²SCAN+rVV10, touch or overlap only slightly, and that functional can close a real gap."], "on_the_method": {"known_error": "On compounds with a large volume per atom in our tests, it missed measured formation enthalpies by 0.06 eV per atom and volumes by 1.7% on average. Its competing phases and elements may have used any of our builds. Put on one zero, their energies agreed within 0.13 meV per atom in nine of ten, but about one magnetic run in fifty ended in another state."}}, "run_times": {"relaxation_and_ground_state": ["The learned potential PET-MAD, first guess at the structure, which DFT may not use (24 atoms): 16 s on 4 vCPUs (AMD EPYC).", "r²SCAN+rVV10 single point, 5 runs (24 atoms): from 21 s (16 k-points, spin-polarised) to 67 s (144 k-points) on 16 vCPUs (Intel Xeon), summing to 3.9 min.", "r²SCAN+rVV10 relaxation (24 atoms, 72 k-points, 5 steps): 66 s on 16 vCPUs (Intel Xeon).", "r²SCAN+rVV10 single point with band energies, 2 runs (24 atoms, 72 k-points): 52 s (bands at 27 k-points) and 3.2 min (bands at 140 k-points) on 16 vCPUs (Intel Xeon).", "r²SCAN+rVV10 single point with density of states (24 atoms, 48 k-points, 384-point k-mesh for the density of states): 2.1 min on 16 vCPUs (Intel Xeon).", "r²SCAN+rVV10+SOC single point with density of states (24 atoms, 48 k-points, 384-point k-mesh for the density of states): 13 min on 16 vCPUs (Intel Xeon).", "r²SCAN+rVV10+SOC single point with band energies (24 atoms, 48 k-points, bands at 13 k-points): 3.2 min on 16 vCPUs (Intel Xeon).", "Together these used 7.3 vCPU-hours."]}}